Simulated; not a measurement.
{"formula": "Sc3Ir4Al", "space_group": "Pmmm", "property": "Bader charges", "method": {"name": "r²SCAN, with Bader's analysis of the density", "program": "our DFT code", "known_error": "In our tests on over 100 crystals, our DFT code's and VASP's mean charges of an element differed by 0.01 e in the median, and by about 0.3 e at most, in perchlorates, where our DFT code's match a calculation with all the electrons."}, "notes": ["Sites are numbered by element in the order of the structure's list, and are given only where an element's atoms differ by 0.05 e or more.", "A Bader charge is not an oxidation state: in a salt it's usually smaller, and in an alloy it also counts how the atoms share the space.", "Our own script averages the atoms' charges, and gives any maximum of the density on a bond between two like atoms of a non-metal or metalloid to those atoms.", "Electrons between the atoms, as in an electride, count as an atom's unless the density has a maximum there.", "The values leave out spin–orbit coupling."], "structure": {"cell": {"a": 3.178, "b": 4.454, "c": 8.899}, "sites": [["Sc", "1a", 0, 0, 0], ["Sc", "2r", 0, 0.5, 0.2562], ["Ir", "1f", 0.5, 0.5, 0], ["Ir", "1h", 0.5, 0.5, 0.5], ["Ir", "2s", 0.5, 0, 0.2611], ["Al", "1c", 0, 0, 0.5]], "relaxed_in": "r²SCAN", "starting_structure": "a calculated one from the Alexandria database"}, "values": {"mean_charges_e": {"Sc": 1.63, "Ir": -1.74, "Al": 2.08}, "charges_of_unlike_sites_e": {"Ir1": -1.64, "Ir2": -1.76, "Ir3": -1.78}, "mean_basin_volumes_Å3": {"Sc": 9.1, "Ir": 23.3, "Al": 5.4}}, "ground_state": {"method": "r²SCAN", "program": "our DFT code", "energy_above_hull_meV_per_atom": 26, "magnetic_order": "none"}, "run_times": {"this_property": ["Our DFT code, r²SCAN single point with Bader charges (8 atoms, 704 k-points): 31 s on 4 vCPUs (AMD EPYC)."]}}